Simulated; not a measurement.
{"formula": "Zr2TiN3", "space_group": "Immm", "property": "plasma frequency and Fermi velocity", "method": {"name": "r²SCAN", "program": "The DFT code and BoltzTraP2 26.3.1", "known_error": "In our tests on 28 metals, its plasma frequencies missed the measured ones by 13% in the median and were mostly too high, most of all in the magnets Fe and FeSn, at 1.7 and 2.6 times the measured."}, "notes": ["BoltzTraP2 interpolated the bands from 454 irreducible k-points. The sums over the Fermi surface are at 300 K, without spin–orbit coupling. The plasma frequency is Drude's, unscreened. All electrons are taken to have one mean free path λ, which isn't calculated. Correlations that make electrons heavier are left out."], "structure": {"cell": {"a": 3.17, "b": 4.494, "c": 9.503}, "sites": [["Zr", "4i", 0, 0, 0.3354], ["Ti", "2a", 0, 0, 0], ["N", "2d", 0.5, 0, 0.5], ["N", "4j", 0.5, 0, 0.1604]], "relaxed_in": "r²SCAN", "starting_structure": "a calculated one from the Alexandria database"}, "values": {"plasma_frequency_eV": 7.28, "rms_fermi_velocity_1e5_m_per_s": 7.78, "resistivity_times_mean_free_path_1e-16_ohm_m2": 7.5, "lowest_plasma_frequency_eV": 6.64, "highest_plasma_frequency_eV": 7.88, "resistivity_times_mean_free_path_along_best_axis_1e-16_ohm_m2": 6.49, "resistivity_times_mean_free_path_along_worst_axis_1e-16_ohm_m2": 8.83}, "ground_state": {"method": "r²SCAN", "program": "dft", "energy_above_hull_meV_per_atom": 63, "magnetic_order": "none"}, "notes_on_the_results": {"notes": ["The plasma frequency is 7.88 eV along b, 7.27 along a and 6.64 along c, with a root mean square of 7.28. On their own k-mesh, these sums have 0.38 states per eV and atom at the Fermi level.", "The resistivity times λ is 6.49 × 10⁻¹⁶ Ω m² along b, 7.53 along a and 8.83 along c, with a harmonic mean of 7.50."]}, "run_times": {"this_property": ["r²SCAN single point with band energies, 3 runs (6 atoms, 576 k-points): from 13 s (bands at 192 k-points) to 21 s (bands at 454 k-points) on 4 vCPUs (AMD EPYC), summing to 49 s.", "BoltzTraP2, band interpolation and Boltzmann transport, 2 runs (6 atoms, 4 bands): 10 s (192 irreducible k-points) and 10 s (454 irreducible k-points) on 4 vCPUs (Intel Xeon).", "Together these used 4.6 vCPU-minutes."]}}